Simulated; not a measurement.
{"material": "amorphous SiO₂/largely crystalline HfO₂ with an oxide layer of Bi, at 10.9×10¹⁴ cations/cm²", "family": "thinner and thicker dipole layers between amorphous silica and largely crystalline hafnia", "design": {"dopant": "Bi", "codopant": null, "share": 50, "cations": 12}, "added_cations_1e14_per_cm2": {"Bi": 10.88}, "method": "Learned potentials made this structure. NEP89 quenched the two films, and PET-MAD relaxed them, and then, with every mass set to 25 u, melted the middle of the stack at 5000 K, held it at 3200 K for 4.5 ps, cooled it to 1400 K in 9 ps and then to 100 K, and relaxed it. r²SCAN at 500 eV (PAW, Γ point, dipole correction) then relaxed it for up to 12 steps, towards 0.12 eV/Å. Atoms tagged 0 stayed where the potentials put them, and those tagged 2 moved as one body. The undoped stacks' and crystalline oxides' values were calculated beforehand in the DFT code, with the same PAW files. A threshold shift is the vacuum step of a blank, which is the same stack with a layer of HfO₂, less this stack's. The blank's layer has as many cations as this one. What HSE06 adds to the blank is taken from a blank with eight. No cell was tested for whether bonds still join the silica to the hafnia.", "check_against_measurements": "At this dose the method failed its check. With La, Al and Y, mean shifts from the blank were 0.37 V off, where predicting no shift gives 0.29, though the three came out in the measured order. From the stack with no layer, which wasn't the check's zero, they were 0.20 V off. The measured values were interpolated or scaled from other doses, and the other elements and quantities are unchecked at this one. No measured shift was compared for Bi.", "limits": "There is no silicon channel, gate metal or fixed charge, and the layer was put at the interface by hand. The potentials have no explicit long-range electrostatics. PET-MAD's energies favour large dipoles more than r²SCAN's do, so it probably exaggerates differences between layers. The slab's free faces can set its gap. The melt's height is fixed by an assumed volume for each oxide, which the added thickness mostly repeats.", "note": "This is one small glass. Its step scatters from glass to glass by 0.6 to 1.2 V, depending on the layer, so only the mean of many is a prediction. A state's shares are as the DFT code divides it among the atoms, and another division would give other shares.", "zero_of_the_shifts": "The blank only adds HfO₂ to HfO₂, which should shift nothing, yet its vacuum step lies 0.41 ± 0.05 V from that of the stack with no layer, for an unknown cause. So the zero of these shifts is unsure by about that much, and those from the blank were mostly more negative than the measured ones.", "threshold_shift_of_all_cells_V": {"mean": -0.987, "standard_error": 0.062, "cells": 127, "mean_from_the_stack_with_no_layer": -0.577}, "r2SCAN": {"vacuum_step_hafnia_less_silica_eV": -1.526, "slab_gap_eV": 3.519, "highest_filled_state_shares": {"O": 0.8, "Si": 0.01, "Hf": 0.01, "Bi": 0.18}, "lowest_empty_state_shares": {"O": 0.47, "Si": 0.01, "Hf": 0.09, "Bi": 0.44}, "threshold_shift_V": 0.056, "largest_force_left_eV_per_angstrom": 0.511, "dopants": {"Bi": {"effective_coordination_number": 3.89, "oxygen_bond_angstrom": 2.196, "share_of_its_oxygens_on_Si": 0.41, "share_of_its_oxygens_on_Hf": 0.41}}, "Si_O_Si_bridges": 41, "oxygens_on_one_Si": 14, "O_O_bonds": 0}, "structure_from_the_learned_potentials": {"cell_angstrom": [10.5, 10.5, 31.0], "elements": "O O O O O Si Si O Si Si Si O Si Si O O O Si O Si Si O O Si Si Si O O O O O Si O O O O O O O O Si O O O Si O O O O O O O O Si O O O Si Si O Si Si Si O Si O Si O O O O O Hf O O O Hf O Hf O O O O O O O Hf O O O Hf Hf O O O O Hf O O O O O O Hf Hf O Hf O Hf O O Hf O O Hf Hf O O Hf O Hf O Hf O Hf O Hf O O Hf O Hf O O Hf O O O O O O O Hf Hf O O Bi O Bi O O Bi Bi O O O O Bi Bi Bi Bi O O O O Bi O O O Bi O Bi Bi O", "tags": "101011000000111100101101001100010011001110100001010111001011010010110110211222221212112212212221212111111112222111222112211211122212121221211211111111111111111111111111111111", "positions_angstrom": [[2.439, 5.954, 12.938], [6.463, 9.793, 5.161], [7.356, 5.175, 12.498], [7.145, 3.904, 5.542], [4.79, 5.335, 11.787], [9.408, 0.831, 8.953], [5.062, 9.721, 5.999], [4.737, 3.018, 6.085], [2.286, 0.317, 6.079], [1.471, 7.931, 7.348], [6.609, 5.971, 8.434], [3.157, 4.156, 7.815], [3.199, 4.991, 11.936], [0.781, 9.474, 14.897], [1.194, 8.11, 8.956], [0.25, 4.004, 15.133], [5.326, 6.929, 8.06], [5.747, 4.28, 6.277], [10.362, 9.79, 13.579], [3.699, 2.698, 7.275], [0.503, 8.856, 10.229], [4.704, 2.078, 11.062], [3.79, 0.089, 5.443], [4.03, 2.08, 12.547], [8.681, 3.822, 6.11], [6.807, 9.943, 8.428], [10.246, 10.214, 9.752], [4.413, 9.17, 11.723], [4.597, 8.189, 5.889], [6.177, 4.528, 7.828], [0.676, 4.201, 8.454], [3.713, 1.708, 9.82], [8.748, 3.639, 7.73], [8.982, 10.395, 5.222], [2.22, 8.776, 14.385], [6.732, 5.816, 10.007], [1.889, 9.407, 6.79], [8.011, 6.479, 7.714], [9.723, 2.249, 9.675], [7.77, 0.642, 8.991], [2.154, 4.08, 9.131], [4.516, 2.015, 8.494], [6.63, 7.421, 19.73], [9.978, 0.842, 7.438], [9.97, 1.032, 5.822], [5.452, 10.163, 7.538], [8.366, 7.775, 5.399], [2.347, 2.587, 9.788], [2.732, 6.909, 7.095], [1.708, 9.179, 11.306], [0.962, 0.732, 5.215], [3.004, 0.757, 12.511], [3.29, 0.163, 9.93], [3.06, 10.019, 11.401], [9.45, 2.54, 5.463], [2.49, 1.681, 6.952], [6.333, 7.501, 11.9], [7.912, 9.303, 5.74], [6.009, 8.998, 11.34], [6.31, 9.114, 9.744], [9.066, 6.73, 6.454], [6.281, 5.912, 11.543], [4.341, 6.862, 6.75], [4.889, 5.607, 5.845], [9.284, 3.327, 15.587], [9.337, 5.275, 5.772], [9.707, 3.757, 9.043], [6.977, 9.962, 12.174], [0.046, 7.358, 6.784], [2.54, 5.027, 10.408], [9.333, 4.759, 10.243], [7.828, 9.237, 7.374], [9.559, 9.367, 24.299], [4.16, 7.7, 20.168], [3.952, 0.353, 20.062], [0.172, 0.617, 24.02], [6.891, 7.617, 25.39], [5.739, 2.367, 25.829], [4.3, 2.365, 24.31], [2.931, 9.358, 25.772], [6.843, 9.304, 21.645], [0.487, 5.867, 25.835], [6.846, 10.466, 15.112], [5.74, 5.87, 25.829], [9.331, 2.423, 22.167], [9.373, 0.621, 20.286], [6.892, 4.118, 25.395], [2.93, 5.862, 25.783], [6.392, 4.08, 20.111], [0.173, 4.115, 24.023], [9.556, 2.367, 24.302], [2.848, 7.771, 21.713], [2.894, 0.615, 23.824], [5.42, 4.115, 24.013], [2.931, 2.358, 25.788], [6.503, 0.784, 20.107], [9.558, 5.867, 24.298], [8.467, 5.795, 18.237], [0.488, 2.364, 25.839], [6.419, 7.308, 16.319], [6.794, 2.417, 21.954], [4.11, 9.383, 22.152], [10.109, 6.355, 13.328], [5.295, 2.358, 20.405], [3.018, 4.061, 18.178], [1.536, 2.189, 21.924], [0.074, 9.332, 20.713], [5.421, 7.613, 24.004], [4.302, 5.863, 24.309], [2.897, 7.603, 23.823], [8.178, 2.371, 25.767], [7.957, 7.517, 21.596], [9.504, 2.76, 17.122], [3.744, 5.87, 22.06], [1.64, 7.612, 25.408], [1.638, 4.112, 25.415], [8.147, 4.117, 23.81], [9.192, 8.006, 20.019], [5.221, 5.866, 20.249], [8.147, 0.621, 23.81], [6.888, 0.618, 25.393], [9.17, 5.863, 22.08], [2.701, 0.505, 21.705], [8.178, 9.368, 25.76], [2.639, 3.957, 21.786], [9.1, 3.675, 19.935], [7.898, 0.685, 21.675], [2.895, 4.105, 23.831], [0.488, 9.365, 25.836], [4.304, 9.363, 24.301], [9.289, 9.344, 22.234], [1.64, 0.613, 25.411], [1.286, 7.592, 20.451], [0.175, 7.618, 24.014], [7.936, 4.128, 21.645], [5.74, 9.367, 25.822], [8.179, 5.871, 25.762], [0.97, 4.472, 20.964], [8.149, 7.615, 23.807], [6.614, 5.914, 21.771], [6.129, 9.488, 18.213], [5.418, 0.617, 24.008], [0.126, 2.312, 20.448], [5.494, 9.356, 20.148], [2.697, 2.898, 16.497], [4.157, 10.301, 16.394], [0.131, 5.883, 19.533], [4.056, 2.298, 22.064], [1.57, 2.278, 14.846], [4.45, 2.291, 18.443], [3.812, 4.181, 20.167], [9.067, 8.245, 12.931], [2.683, 0.92, 18.18], [9.079, 2.219, 14.422], [1.324, 0.357, 20.066], [5.073, 1.938, 13.739], [3.126, 3.454, 12.613], [7.846, 3.817, 17.992], [6.004, 0.674, 16.942], [7.814, 7.812, 17.86], [7.183, 1.232, 13.498], [1.55, 9.393, 22.154], [1.086, 0.345, 15.746], [8.009, 4.322, 15.753], [1.698, 5.466, 18.115], [5.35, 5.603, 16.043], [4.766, 5.351, 18.105], [9.891, 7.999, 11.022], [1.697, 2.703, 19.063], [9.354, 4.563, 12.36], [0.113, 8.187, 15.643], [1.364, 6.441, 14.817], [4.325, 8.824, 14.844], [3.746, 6.908, 15.598]]}, "structure_after_r2SCAN": {"cell_angstrom": [10.5, 10.5, 31.0], "elements": "O O O O O Si Si O Si Si Si O Si Si O O O Si O Si Si O O Si Si Si O O O O O Si O O O O O O O O Si O O O Si O O O O O O O O Si O O O Si Si O Si Si Si O Si O Si O O O O O Hf O O O Hf O Hf O O O O O O O Hf O O O Hf Hf O O O O Hf O O O O O O Hf Hf O Hf O Hf O O Hf O O Hf Hf O O Hf O Hf O Hf O Hf O Hf O O Hf O Hf O O Hf O O O O O O O Hf Hf O O Bi O Bi O O Bi Bi O O O O Bi Bi Bi Bi O O O O Bi O O O Bi O Bi Bi O", "tags": "101011000000111100101101001100010011001110100001010111001011010010110110211222221212112212212221212111111112222111222112211211122212121221211211111111111111111111111111111111", "positions_angstrom": [[2.46, 5.872, 12.937], [6.463, 9.793, 5.161], [7.257, 5.21, 12.498], [7.145, 3.904, 5.542], [4.737, 5.211, 11.725], [9.394, 0.82, 8.945], [5.062, 9.721, 5.999], [4.737, 3.018, 6.085], [2.286, 0.317, 6.079], [1.471, 7.931, 7.348], [6.609, 5.971, 8.434], [3.157, 4.156, 7.815], [3.143, 4.894, 11.905], [0.5, 8.888, 14.892], [1.208, 8.107, 8.944], [-0.079, 3.632, 14.772], [5.326, 6.929, 8.06], [5.747, 4.28, 6.277], [10.165, 9.334, 13.568], [3.699, 2.698, 7.275], [0.444, 8.806, 10.191], [4.657, 1.983, 11.052], [3.79, 0.089, 5.443], [3.958, 2.0, 12.527], [8.681, 3.822, 6.11], [6.807, 9.943, 8.428], [10.191, 10.177, 9.74], [4.317, 9.133, 11.623], [4.597, 8.189, 5.889], [6.177, 4.528, 7.828], [0.676, 4.201, 8.454], [3.678, 1.673, 9.79], [8.748, 3.639, 7.73], [8.982, 10.395, 5.222], [1.916, 8.214, 14.375], [6.724, 5.802, 10.003], [1.889, 9.407, 6.79], [8.011, 6.479, 7.714], [9.735, 2.231, 9.668], [7.756, 0.656, 8.977], [2.146, 4.065, 9.115], [4.516, 2.015, 8.494], [6.104, 6.742, 19.384], [9.978, 0.842, 7.438], [9.97, 1.032, 5.822], [5.452, 10.163, 7.538], [8.366, 7.775, 5.399], [2.327, 2.569, 9.763], [2.732, 6.909, 7.095], [1.612, 9.158, 11.294], [0.962, 0.732, 5.215], [2.925, 0.688, 12.45], [3.202, 0.139, 9.853], [2.974, 9.981, 11.316], [9.45, 2.54, 5.463], [2.49, 1.681, 6.952], [6.159, 7.464, 11.854], [7.912, 9.303, 5.74], [5.915, 8.976, 11.29], [6.303, 9.085, 9.715], [9.066, 6.73, 6.454], [6.182, 5.878, 11.508], [4.341, 6.862, 6.75], [4.889, 5.607, 5.845], [9.147, 2.838, 15.458], [9.337, 5.275, 5.772], [9.71, 3.742, 9.035], [6.87, 9.944, 12.121], [0.046, 7.358, 6.784], [2.487, 5.005, 10.394], [9.296, 4.72, 10.237], [7.828, 9.237, 7.374], [8.963, 8.674, 23.883], [3.616, 7.001, 19.778], [3.479, -0.245, 19.744], [-0.424, -0.075, 23.604], [6.295, 6.924, 24.974], [5.143, 1.674, 25.414], [3.704, 1.673, 23.894], [2.335, 8.666, 25.356], [6.286, 8.628, 21.274], [-0.109, 5.175, 25.419], [6.571, 10.099, 14.983], [5.144, 5.178, 25.414], [8.767, 1.717, 21.741], [8.827, -0.054, 19.834], [6.296, 3.425, 24.979], [2.334, 5.169, 25.367], [5.897, 3.396, 19.696], [-0.423, 3.423, 23.607], [8.961, 1.675, 23.886], [2.275, 7.065, 21.291], [2.298, -0.077, 23.408], [4.824, 3.423, 23.598], [2.335, 1.665, 25.372], [6.001, 0.105, 19.693], [8.962, 5.175, 23.882], [7.699, 5.164, 17.638], [-0.108, 1.672, 25.423], [5.996, 6.819, 15.819], [6.216, 1.725, 21.564], [3.526, 8.676, 21.733], [9.996, 6.031, 13.103], [4.755, 1.662, 20.042], [2.586, 3.339, 17.787], [0.948, 1.536, 21.504], [-0.47, 8.653, 20.275], [4.825, 6.921, 23.588], [3.706, 5.171, 23.893], [2.301, 6.911, 23.408], [7.582, 1.678, 25.351], [7.41, 6.825, 21.191], [9.344, 2.714, 17.086], [3.166, 5.175, 21.656], [1.044, 6.92, 24.993], [1.042, 3.42, 24.999], [7.551, 3.424, 23.394], [8.651, 7.299, 19.606], [4.702, 5.182, 19.854], [7.551, -0.071, 23.394], [6.292, -0.075, 24.977], [8.606, 5.176, 21.688], [2.123, -0.16, 21.28], [7.583, 8.675, 25.344], [2.081, 3.283, 21.36], [8.522, 3.011, 19.57], [7.366, 0.008, 21.255], [2.299, 3.412, 23.415], [-0.107, 8.672, 25.421], [3.708, 8.671, 23.885], [8.74, 8.67, 21.799], [1.044, -0.079, 24.995], [0.74, 6.88, 19.978], [-0.421, 6.925, 23.599], [7.371, 3.448, 21.262], [5.144, 8.674, 25.407], [7.583, 5.178, 25.346], [0.446, 3.871, 20.486], [7.554, 6.922, 23.392], [6.053, 5.216, 21.396], [5.551, 8.77, 17.88], [4.822, -0.075, 23.592], [-0.406, 1.635, 19.999], [4.911, 8.682, 19.828], [2.15, 2.14, 16.176], [3.81, 9.816, 16.041], [-0.292, 5.202, 18.975], [3.466, 1.632, 21.679], [0.989, 1.555, 14.426], [4.041, 1.648, 18.014], [3.324, 3.479, 19.784], [8.903, 7.879, 12.727], [2.188, 0.27, 17.614], [9.352, 1.38, 14.695], [0.775, -0.308, 19.658], [5.001, 1.854, 13.712], [3.048, 3.36, 12.569], [7.326, 3.158, 17.691], [5.608, 0.11, 16.826], [7.282, 7.243, 17.524], [7.054, 1.043, 13.604], [0.985, 8.686, 21.704], [0.84, -0.242, 15.713], [7.597, 3.258, 15.178], [1.364, 4.846, 17.683], [4.948, 5.062, 15.725], [4.353, 4.666, 17.743], [9.828, 7.886, 10.874], [1.257, 2.047, 18.723], [9.124, 4.291, 12.299], [-0.193, 7.64, 15.647], [1.191, 5.973, 14.753], [4.064, 8.213, 14.647], [3.366, 6.421, 15.608]]}, "run_times": ["melt and quench of 2 cells with the learned potential PET-MAD, 64 runs (174 atoms): 2,103 to 5,799 s each on 4 vCPUs (AMD EPYC, Intel Xeon).", "r²SCAN relaxation, 127 runs (174 atoms): 125 to 728 s each on 16 vCPUs (AMD EPYC, Intel Xeon).", "HSE06 single point, 4 runs (174 atoms): 515 to 901 s each on 16 vCPUs (AMD EPYC)."]}